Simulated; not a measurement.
{"formula": "Zr5Ge2Te2", "space_group": "Cmce", "property": "orbital make-up of the electronic states", "method": {"name": "r²SCAN, with Löwdin's projections of the states", "program": "our DFT code", "known_error": "In our tests on 61 crystals, our DFT code and VASP agreed within 0.05 eV on a centre and 1 point on a share nine times in ten, but another choice of orbitals often changes a share by 10 to 60% of itself, and typically moves a centre by 0.1 eV, or by 0.3 for an early metal's d and 0.7 for a metal's p."}, "notes": ["Our DFT code projects the states on free atoms' orbitals, made orthogonal by Löwdin's method, and our own script averages over energy, so counts and shares are approximate.", "A shell's centre is the mean energy of the middle 80% of its filled states, over all its element's atoms, and its marks are the means around their 10% and 90% points. Its count includes its share of the bonds, so a formally empty shell has one too.", "Energies are from the Fermi level, and states are counted down to −17 eV. A shell may have gaps between its marks, so its centre is a mean and needn't be a level. Weight in a distant band can pull a mark far out, and the centre too.", "Densities of states are of both spins, and are converged to about 5%, except beside narrow peaks and in dips. Those at the Fermi level are averaged over about 0.1 eV, so beside a steep edge they take in its tail.", "The rest of the states lies in shells that aren't named, such as most elements' outer s, or in no orbital, as between the atoms. Most metals' empty p shells aren't projected on, so their neighbours' counts and shares take in part of that weight.", "These states are calculated without spin–orbit coupling, which would split Te 5p."], "values": {"filled_shells": {"Zr 4d": {"electrons_per_atom": 3.3, "centre_eV": -2.25, "lower_mark_eV": -6.4, "upper_mark_eV": -0.4}, "Ge 4s": {"electrons_per_atom": 1.3, "centre_eV": -9.41, "lower_mark_eV": -10.6, "upper_mark_eV": -7.1}, "Ge 4p": {"electrons_per_atom": 3.0, "centre_eV": -3.35, "lower_mark_eV": -5.7, "upper_mark_eV": -2.1}, "Te 5s": {"electrons_per_atom": 1.6, "centre_eV": -12.83, "lower_mark_eV": -13.3, "upper_mark_eV": -11.3}, "Te 5p": {"electrons_per_atom": 4.3, "centre_eV": -4.62, "lower_mark_eV": -6.0, "upper_mark_eV": -2.9}}, "states_at_the_fermi_level_per_eV_per_atom": 0.39, "mean_states_per_eV_per_atom_in_ranges_from_the_fermi_level": {"−1.5 to 0 eV": 0.63, "−0.3 to 0 eV": 0.57, "0 to 0.3 eV": 0.58, "0 to 1.5 eV": 0.63}, "shares_at_the_fermi_level_percent": {"Zr 4d": 83, "Te 5p": 5, "Ge 4p": 4, "the rest": 6}, "states_at_the_fermi_level_per_eV_per_atom_of_its_element": {"Zr 4d": 0.59, "Ge 4s": 0.006, "Ge 4p": 0.075, "Te 5s": 0.008, "Te 5p": 0.087}}, "structure": {"cell": {"a": 14.685, "b": 7.267, "c": 7.229}, "sites": [["Zr", "4a", 0, 0, 0], ["Zr", "16g", 0.123, 0.1649, 0.332], ["Ge", "8f", 0, 0.1309, 0.63], ["Te", "8d", 0.2056, 0, 0]], "relaxed_in": "r²SCAN", "starting_structure": "a calculated one from the Alexandria database"}, "ground_state": {"method": "r²SCAN", "program": "our DFT code", "energy_above_hull_meV_per_atom": 31, "magnetic_order": "none"}, "notes_on_the_results": {"notes": ["Within 1.5 eV of the Fermi level the density of states, per eV and atom and averaged over about 0.1 eV, is highest (0.90) at −1.05 eV. It stays above half of that from −1.38 to −0.08 eV. Within 1.5 eV of the Fermi level it is lowest (0.38) at −1.40 eV."]}, "run_times": {"this_property": ["Our DFT code, r²SCAN single point with density of states (18 atoms, 180 k-points, 900-point k-mesh for the density of states): 57 s on 16 vCPUs (AMD EPYC)."]}}